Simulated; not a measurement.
{"formula": "PaWO4", "space_group": "I-4m2", "property": "refractive index and optical absorption", "method": {"name": "r²SCAN+U by independent particles, moved to HSE06's gap, without excitons, local fields, phonons or spin–orbit coupling", "program": "dft", "known_error": "We have no test on magnets, and in our tests on 54 other crystals with direct gaps over 1.2 eV, it missed the refractive index measured below the gap by 3% on average."}, "notes": ["Spin–orbit coupling, which is left out, may change the gap and this spectrum.", "The onsets share the error of HSE06's gap. In our one test on a magnet of a 4d or 5d metal HSE06's gap was about 2 eV wider than the measured one, and in 44 magnetic insulators of 3d metals it missed by 0.7 eV on average.", "The remaining notes are on the crystal's structure and ground state.", "Few compounds of Pa have been made, so a missing competing phase is likelier than usual.", "The gap in r²SCAN+U may be too narrow, but a U on Mo or W can also open a gap in a crystal that is really a metal.", "The magnetic orders were compared without spin–orbit coupling, which is strong on W, and can change which is lowest.", "r²SCAN+U can choose the wrong magnetic order, or give one to a crystal that really has none."], "caution": "Some of these results are doubtful; see the notes after them.", "structure": {"cell": {"a": 4.284, "c": 10.063}, "sites": [["Pa", "2a", 0, 0, 0], ["W", "2c", 0, 0.5, 0.25], ["O", "4e", 0, 0, 0.2169], ["O", "4f", 0, 0.5, 0.0395]], "relaxed_in": "r²SCAN+U (U = 3 eV on W)", "starting_structure": "a calculated one from the Alexandria database"}, "values": {"refractive_index_at_long_wavelengths": 2.27, "electronic_permittivity": 5.15, "refractive_index_at_589_nm": 2.61, "refractive_index_at_589_nm_by_polarisation": {"across c": 2.49, "along c": 2.84}, "birefringence_at_long_wavelengths": 0.188, "birefringence_at_589_nm": 0.368, "abbe_number": null, "onset_of_direct_absorption_at_1_per_μm_eV": 1.92, "onset_above_band_gap_eV": 0.21, "onset_of_direct_absorption_at_10_per_μm_eV": 2.38, "direct_absorption_at_589_nm_per_μm": 5.1, "efficiency_of_an_ideal_solar_cell_0.5_μm_thick_by_direct_absorption_percent": 21.0}, "ground_state": {"method": "r²SCAN+U", "program": "dft", "energy_above_hull_meV_per_atom": 219, "magnetic_order": "antiferromagnetic"}, "notes_on_the_results": {"notes": ["Every transition is moved up by 0.39 eV, which makes the least direct gap 1.91 eV, as in HSE06. The band gap in HSE06 is 1.70 eV, and without phonons nothing is absorbed between the two.", "The transition across r²SCAN+U's least direct gap is weak: its Kane energy 2|p|²/m is 0.05 eV, as a mean over polarisations (0.04 across c and 0.08 along c). No transition at that point up to 3.0 eV higher has a mean Kane energy of 1 eV.", "The polarisations' onsets lie close together: their spread, from where one reaches 1 per μm to where all do, is 0.03 eV.", "Up to 9 eV, the mean ε₂, smoothed by 0.1 eV, has 5 peaks, of which the lowest in energy and the most prominent are 2.6 at 2.6 eV, 2.5 at 3.6 eV, 3.7 at 6.2 eV and 5.8 at 7.6 eV.", "Light of 589 nm lies above the direct gap, so the index there is the real part of a complex one, which we haven't tested and which can change fast with the wavelength. The mean index doesn't rise from 656 nm to 486, where it is 2.59 and 2.48, so it has no Abbe number.", "Sunlight (AM1.5G) offers 22.4 mA/cm² above the band gap of 1.70 eV, of which a film 500 nm thick on a mirror, with no reflection at its front, absorbs 16.3 by direct transitions. With only the radiative loss of a perfect absorber with that gap, a film's efficiency would be 21.0%.", "In a magnet one shift for all transitions is crude, and those within an ion's own shell, which colour many such crystals, are missing. With Pa, spin–orbit coupling could lower the edge by anything from almost nothing to about 1.2 eV, and no value from this spectrum is corrected for that. If p, d or f levels of Pa and W form a band edge, spin–orbit coupling mixes them, which can brighten a weak or forbidden transition, though not one that parity forbids. r²SCAN+U misplaces the f levels of Pa, so the transitions from or to them are unreliable.", "The order of its spins splits polarisations that the given structure makes alike, so the spread of the onsets is unsure, and the birefringence may owe something to that order.", "HSE06 can hold up moments and open a false gap in a compound of a 4d or 5d metal that is really a metal, as many ruthenates and molybdates are.", "The remaining notes are on the crystal's structure and ground state.", "The lowest calculated mixture of competing phases rests on the fitted energy of W, with which that metal's compounds are usually off by 0.1 eV for each of its atoms, and seldom by over 0.3. Alloys and other metal-rich compounds of W are left out in r²SCAN+U, and one of them might lower the mixture."]}, "run_times": {"this_property": ["HSE06 single point with band energies (12 atoms, 36 k-points, bands at 5 k-points, spin-polarised): 2.5 min on 16 vCPUs (Intel Xeon).", "PBEsol+U single point (12 atoms, 3×3×3 k-mesh, spin-polarised): 24 s on 4 vCPUs (Intel Xeon).", "HSE06 single point (12 atoms, 36 k-points, spin-polarised): 91 s on 16 vCPUs (Intel Xeon).", "r²SCAN+U single point with independent-particle optics, 2 runs (12 atoms, 192 k-points, spin-polarised): 2.6 min (1 k-point for the optics, 53 empty bands) and 61 min (73 empty bands, k·p interpolation between the k-points) on 4 vCPUs (Intel Xeon).", "Together these used 5.3 vCPU-hours."]}}